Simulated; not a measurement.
{"formula": "Ca3Sb2F", "space_group": "Pnma", "property": "plasma frequency and Fermi velocity", "method": {"name": "r²SCAN+rVV10", "program": "The DFT code and BoltzTraP2 26.3.1", "known_error": "In our tests on 28 metals, its plasma frequencies missed the measured ones by 13% in the median and were mostly too high, most of all in the magnets Fe and FeSn, at 1.7 and 2.6 times the measured."}, "notes": ["BoltzTraP2 interpolated the bands from 172 irreducible k-points. The sums over the Fermi surface are at 300 K, without spin–orbit coupling. The plasma frequency is Drude's, unscreened. All electrons are taken to have one mean free path λ, which isn't calculated. Correlations that make electrons heavier are left out."], "caution": "Some of these results are doubtful; see the notes after them.", "structure": {"cell": {"a": 9.167, "b": 3.945, "c": 17.605}, "sites": [["Ca", "4c", 0.0215, 0.25, 0.1039], ["Ca", "4c", 0.1217, 0.25, 0.5805], ["Ca", "4c", 0.3101, 0.25, 0.7721], ["Sb", "4c", 0.2481, 0.25, 0.9549], ["Sb", "4c", 0.4298, 0.25, 0.2194], ["F", "4c", 0.3591, 0.25, 0.6348]], "relaxed_in": "r²SCAN+rVV10", "starting_structure": "a calculated one from the Alexandria database"}, "values": {"plasma_frequency_eV": 3.34, "rms_fermi_velocity_1e5_m_per_s": 8.66, "resistivity_times_mean_free_path_1e-16_ohm_m2": 38.9, "lowest_plasma_frequency_eV": 0.14, "highest_plasma_frequency_eV": 5.77, "resistivity_times_mean_free_path_along_best_axis_1e-16_ohm_m2": 13.1, "resistivity_times_mean_free_path_along_worst_axis_1e-16_ohm_m2": null}, "ground_state": {"method": "r²SCAN+rVV10", "program": "dft", "energy_above_hull_meV_per_atom": 41, "magnetic_order": "none"}, "notes_on_the_results": {"notes": ["The plasma frequency is 5.77 eV along b, 0.40 along a and 0.14 along c, with a root mean square of 3.34. On their own k-mesh, these sums have 0.15 states per eV and atom at the Fermi level.", "The resistivity times λ is 13.1 × 10⁻¹⁶ Ω m² along b, 2300 along a and 23000 along c, with a harmonic mean of 38.9. A product of over 999 isn't given as a value, since it is only rough, and the k-mesh's noise can make it far too low.", "A plasma frequency under 0.2 eV may be mostly the k-mesh's noise.", "Its free electrons move almost only along one direction. Such a metal often opens a gap by a Peierls distortion, which needs a larger cell or less symmetry than the relaxation allows."]}, "run_times": {"this_property": ["r²SCAN+rVV10 single point with band energies, 5 runs (24 atoms, 80 k-points): from 27 s (bands at 38 k-points) to 88 s (bands at 320 k-points) on 16 vCPUs (AMD EPYC), summing to 4.8 min.", "BoltzTraP2, band interpolation and Boltzmann transport, 3 runs (24 atoms, 10 bands): from 3 s (38 irreducible k-points) to 3 s (172 irreducible k-points) on 4 vCPUs (AMD EPYC), summing to 9 s.", "Together these used 77 vCPU-minutes."]}}